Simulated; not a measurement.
{"what": "The passage of one Pd atom through monolayer 1H-WSe₂ with one Se vacancy in the upper face.", "series": ["Metals through monolayer 1H-WSe₂ with one Se vacancy in the upper face (the metal changes)", "Pd through openings in monolayer 1H-WSe₂ (the opening changes)", "Pd through sheets with one chalcogen vacancy in the upper face (the sheet changes)"], "method": "Plane-wave PAW DFT in our DFT code, with a smooth cutoff about 450 eV, Gaussian smearing of 0.01 eV, a dipole correction and a search for lower electronic states at each minimum and top. Structures, and every value that names no other method, are from r²SCAN+rVV10 on Γ alone, at its own lattice constant. The values of HSE06+rVV10, rev-vdW-DF2, RPBE are single points at those structures, and not their own minima or saddles. HSE06's rVV10 has our DFT code's own fitted damping. RPBE has no dispersion. Each value under energies includes the change that r²SCAN+rVV10 gave on a Γ-centred 3×3 k-mesh. The periodic cell is neutral, with one guest, and the sheet free-standing, with no substrate, metal film or field. Energies are static, with no zero-point or thermal terms, and with collinear spin and no spin–orbit coupling.", "search": "The learned potential PET-MAD-S 1.6 proposed the structures: it dropped the atom on up to ten spots of each face (or of one, where they're alike) and put it at 16 random places in the sheet, all within 2.5 Å of the defect's middle, and relaxed 14 ways through, of which 3 had their minima relaxed in DFT. The minima and tops given here were then relaxed in r²SCAN+rVV10, with every atom free and the cell fixed, the tops by a climbing elastic band. The atom was also dropped into the widest channel in r²SCAN+rVV10 itself. The path is the lowest over all those hops, which may be joined through copies by symmetry. Hops that looked far lower than the highest weren't climbed. No path was tried on which the atom stays behind in place of one of the sheet's, so a lower route may exist.", "lab_check": "The barriers are unchecked, as we found no measured one for a metal's passage through a known opening. Against related measurements, mostly on supported sheets or bulk crystals, r²SCAN+rVV10 missed two of our marks. Taking a top under the free atom's energy plus 0.3 eV as passable, it gave 4 of 5 reported outcomes (3 of them inferred with DFT's help), but not the only one that was blocked, Au at bilayer silica. For K on graphene it gave a binding 46% (0.46 eV) stronger, and a height just over 7% lower, than those on graphite, against marks of 25% and 7%. It met our marks on 6 bond lengths in graphene's holes (1.2% off on average; 4 are EXAFS fits of N-doped carbon powders) and on adatoms' sites and magnetism (5 of 6 right, but not Co's site).", "known_errors": "The search can miss a lower path or minimum. A second one, with other random starts and twice the effort, moved 5 of 58 random cases' barriers by over 0.1 eV: one down by 0.4 eV (53%), and four up by 8 to 14%. Another learned potential led DFT to a barrier over 0.1 eV lower in 2 of 27 (by 4 to 5%), and to such a deeper minimum in 1 of 28 (by 7% of its binding). Cells about twice as large moved 10 barriers by 0.05 eV on average (1.5% of their mean, but 45% of the smallest), and their binding energies by up to 7%, though the cases that depend most on the k-mesh weren't among them. In 4 cases VASP, on the same structures, differed by up to 0.02 eV in the barrier (at most 8%) and up to 0.13 eV in the binding energy (29% of that one).", "definitions": "A minimum counts if the guest has pulled none of the sheet's atoms from its place and lies within 3.3 Å of the defect's axis, or else only where no other was found. A landing is the lowest such one that an atom dropped from that side relaxed into, which can lie within the sheet, or at which the proposed paths stopped at over 2.2 Å from the middle on that side, if the way from there has the same top. A barrier is the path's top over that landing, so it leaves out the energy to get away again afterwards. The binding energy is the free atom's and the empty sheet's, less that of the deepest minimum that counts, which needn't lie on the path. A height is over the sheet's middle plane, as that lies about the atom. The solid metal is fcc Pd.", "empty_sheet": {"cell": "W27Se53", "unstrained_lattice_constant_A": 3.299, "faces_are_alike": false, "widest_straight_channel_radius_to_the_nuclei_A": 1.81, "cell_moment_muB": {"r²SCAN+rVV10": 0.0, "HSE06+rVV10": 0.0, "rev-vdW-DF2": 0.0, "RPBE": 0.0}, "highest_filled_and_lowest_empty_level_from_the_upper_vacuum_eV": {"r²SCAN+rVV10": [-5.37, -4.03], "HSE06+rVV10": [-5.6, -3.85]}, "about": "This is the lowest form that was found from starts near the plain cut. One whose atoms have hopped to other sites could be lower.", "largest_move_as_the_opening_relaxed_A": 0.21}, "free_atom_moment_muB": {"r²SCAN+rVV10": 0.0, "HSE06+rVV10": 0.0, "rev-vdW-DF2": 0.0, "RPBE": 0.0}, "energies": {"barrier_from_above_eV": {"r²SCAN+rVV10": 5.26, "HSE06+rVV10": 5.52, "rev-vdW-DF2": 5.1, "RPBE": 5.22}, "barrier_from_below_eV": {"r²SCAN+rVV10": 2.8, "HSE06+rVV10": 3.06, "rev-vdW-DF2": 2.73, "RPBE": 3.06}, "binding_energy_eV": {"r²SCAN+rVV10": 4.67, "HSE06+rVV10": 4.28, "rev-vdW-DF2": 4.28, "RPBE": 3.29}, "top_over_the_free_atom_eV": {"r²SCAN+rVV10": 0.59, "HSE06+rVV10": 1.24, "rev-vdW-DF2": 0.82, "RPBE": 1.93}, "deepest_minimum_over_the_solid_metal_eV": {"r²SCAN+rVV10": -0.23}, "top_over_the_solid_metal_eV": {"r²SCAN+rVV10": 5.03}, "deepest_minimum_over_an_adatom_on_the_perfect_sheet_eV": {"r²SCAN+rVV10": -2.41, "HSE06+rVV10": -2.39, "rev-vdW-DF2": -2.32, "RPBE": -2.13}, "top_over_an_adatom_on_the_perfect_sheet_eV": {"r²SCAN+rVV10": 2.85, "HSE06+rVV10": 3.13, "rev-vdW-DF2": 2.78, "RPBE": 3.09}}, "agreement": {"barrier_from_above": "The 4 functionals span 0.42 eV (8% of r²SCAN+rVV10's value), and agree on the sign.", "binding_energy": "The 4 functionals span 1.38 eV (30% of r²SCAN+rVV10's value), and agree on the sign.", "top_over_the_free_atom": "The 4 functionals span 1.34 eV (227% of r²SCAN+rVV10's value), and agree on the sign."}, "rates": {"about": "log₁₀ of the passages a second of an atom at the upper landing, by Arrhenius's law with an assumed, and not calculated, attempt frequency of 10¹³ per second. It leaves out getting away on the far side, and the atom's leaving by easier ways.", "at_100_C": {"r²SCAN+rVV10": -58.0, "HSE06+rVV10": -61.6, "rev-vdW-DF2": -55.9, "RPBE": -57.5, "spread_in_decades": 5.7}, "at_400_C": {"r²SCAN+rVV10": -26.4, "HSE06+rVV10": -28.3, "rev-vdW-DF2": -25.2, "RPBE": -26.1, "spread_in_decades": 3.1}}, "landing_from_above": {"height_A": 1.86, "nearest_neighbours_A": {"W": [2.64, 2.64, 2.64]}, "guest_hirshfeld_moment_muB": 0.0, "guest_bader_charge_e": -0.3, "largest_move_of_a_sheet_atom_A": 0.13, "cell_moment_muB": {"r²SCAN+rVV10": 0.0, "HSE06+rVV10": 0.0, "rev-vdW-DF2": 0.0, "RPBE": 0.0}, "highest_filled_and_lowest_empty_level_from_the_upper_vacuum_eV": {"r²SCAN+rVV10": [-5.26, -3.79], "HSE06+rVV10": [-5.48, -3.64]}}, "landing_from_below": {"height_A": -2.96, "nearest_neighbours_A": {"Se": [2.42, 2.42, 2.44], "W": [2.91]}, "guest_hirshfeld_moment_muB": 0.0, "guest_bader_charge_e": 0.06, "largest_move_of_a_sheet_atom_A": 0.18, "cell_moment_muB": {"r²SCAN+rVV10": 0.0, "HSE06+rVV10": 0.0, "rev-vdW-DF2": 0.0, "RPBE": 0.0}, "highest_filled_and_lowest_empty_level_from_the_upper_vacuum_eV": {"r²SCAN+rVV10": [-5.33, -4.07], "HSE06+rVV10": [-5.58, -3.89]}}, "top_of_the_path": {"height_A": -0.93, "nearest_neighbours_A": {"W": [2.36, 2.56, 2.87, 3.17], "Se": [2.38, 2.43]}, "guest_hirshfeld_moment_muB": 0.0, "guest_bader_charge_e": -0.33, "sheet_bonds_opened": ["Se–W from 2.50 to 4.44 Å"], "largest_move_of_a_sheet_atom_A": 1.1, "cell_moment_muB": {"r²SCAN+rVV10": 0.0, "HSE06+rVV10": 0.0, "rev-vdW-DF2": 0.0, "RPBE": 0.0}, "highest_filled_and_lowest_empty_level_from_the_upper_vacuum_eV": {"r²SCAN+rVV10": [-5.08, -4.36], "HSE06+rVV10": [-5.32, -4.27]}, "energy_of_bending_the_sheet_alone_eV": 5.83}, "path": {"about": "From above to below, in r²SCAN+rVV10, without the finer mesh. Energies count from the landing from above, and the images' include the smearing's entropy.", "steps": [{"minimum_eV": 0.0, "height_A": 1.86, "nearest_neighbours_A": {"W": [2.64, 2.64, 2.64]}}, {"hop": "climbed", "top_eV": 5.17, "images_height_A": [1.86, 1.19, 0.9, -0.6, -0.93, -1.36, -2.58, -3.5, -2.96], "images_eV": [0.0, 3.08, 3.09, 4.26, 5.17, 4.88, 3.36, 2.75, 2.45], "images_cell_moment_muB": [0, 0, 0, 0, 0, 0, 0, 0, 0]}, {"minimum_eV": 2.45, "height_A": -2.96, "nearest_neighbours_A": {"Se": [2.42, 2.42, 2.44], "W": [2.91]}}], "crosses_this_far_from_the_axis_A": 1.2, "higher_paths_tops_eV": [5.29]}, "structures": {"about": "Cartesian positions in Å, from r²SCAN+rVV10, of the guest and of 24 of the sheet's atoms about its way.", "cell": [[14.846, 8.572, 0.0], [-14.846, 8.572, 0.0], [0.0, 0.0, 17.0]], "empty": ["W 3.27 -1.89 -0.04", "Se 4.90 -2.83 1.66", "Se 4.95 -2.86 -1.66", "W 1.53 0.88 -0.10", "Se 3.18 0.00 1.62", "Se 3.28 0.02 -1.70", "W 4.92 0.96 0.00", "W -1.53 0.88 -0.10", "Se 0.00 0.00 -1.87", "Se -1.59 2.75 1.62", "Se -1.66 2.83 -1.70", "W 0.00 3.77 -0.04", "Se 1.59 2.75 1.62", "Se 1.66 2.83 -1.70", "W 3.29 3.78 0.00", "W -3.27 -1.89 -0.04", "Se -1.59 -2.75 1.62", "Se -1.62 -2.85 -1.70", "W 1.63 -4.74 0.00", "W 0.00 -1.77 -0.10", "Se 1.59 -2.75 1.62", "Se 1.62 -2.85 -1.70", "Se -3.18 0.00 1.62", "Se -3.28 0.02 -1.70"], "landing_from_above": ["Pd 0.00 0.00 1.80", "W 3.28 -1.89 -0.02", "Se 4.92 -2.84 1.66", "Se 4.95 -2.86 -1.66", "W 1.62 0.94 -0.07", "Se 3.23 0.00 1.64", "Se 3.30 0.01 -1.70", "W 4.93 0.95 0.00", "W -1.62 0.94 -0.07", "Se 0.00 0.00 -1.74", "Se -1.61 2.80 1.64", "Se -1.66 2.86 -1.70", "W 0.00 3.78 -0.02", "Se 1.61 2.80 1.64", "Se 1.66 2.86 -1.70", "W 3.29 3.80 0.00", "W -3.28 -1.89 -0.02", "Se -1.61 -2.79 1.64", "Se -1.64 -2.87 -1.70", "W 1.65 -4.75 0.00", "W 0.00 -1.88 -0.07", "Se 1.61 -2.80 1.64", "Se 1.64 -2.87 -1.70", "Se -3.23 0.00 1.64", "Se -3.30 0.01 -1.70"], "landing_from_below": ["Pd 1.72 0.99 -3.14", "W 3.27 -1.92 -0.06", "Se 4.90 -2.83 1.66", "Se 4.97 -2.89 -1.67", "W 1.54 0.89 -0.24", "Se 3.14 0.02 1.52", "Se 3.42 -0.06 -1.78", "W 4.94 0.96 -0.02", "W -1.54 0.89 -0.12", "Se -0.12 -0.07 -1.94", "Se -1.58 2.75 1.61", "Se -1.68 2.84 -1.71", "W -0.02 3.79 -0.06", "Se 1.58 2.71 1.52", "Se 1.66 2.99 -1.78", "W 3.30 3.80 -0.02", "W -3.27 -1.89 -0.03", "Se -1.58 -2.75 1.62", "Se -1.64 -2.88 -1.69", "W 1.63 -4.74 0.01", "W 0.00 -1.78 -0.12", "Se 1.59 -2.75 1.61", "Se 1.62 -2.88 -1.72", "Se -3.17 0.01 1.62", "Se -3.31 0.02 -1.69"], "top_of_the_path": ["Pd 1.28 -0.11 -1.04", "W 3.35 -1.84 -0.07", "Se 4.93 -2.85 1.66", "Se 5.02 -2.87 -1.65", "W 2.33 1.51 0.33", "Se 3.45 -0.11 1.83", "Se 3.60 0.02 -1.75", "W 5.07 0.88 0.09", "W -1.73 0.63 -0.32", "Se -0.66 -0.29 -2.42", "Se -1.51 2.50 1.48", "Se -1.56 2.79 -1.68", "W 0.11 3.81 0.03", "Se 1.60 3.08 1.99", "Se 1.73 2.99 -1.64", "W 3.29 4.01 0.07", "W -3.41 -1.98 -0.16", "Se -1.73 -2.80 1.53", "Se -1.88 -3.08 -1.91", "W 1.61 -4.70 -0.06", "W -0.39 -1.93 -0.36", "Se 1.42 -2.61 1.41", "Se 1.62 -2.83 -1.79", "Se -3.23 -0.11 1.53", "Se -3.55 -0.06 -1.82"]}, "run_times": ["relaxation with r²SCAN+rVV10 in our DFT code (3 atoms): 8 s on 8 vCPUs (AMD EPYC).", "starting structures, relaxed by the learned potential PET-MAD-S 1.6 (80 atoms): 46 s on 4 vCPUs (AMD EPYC).", "r²SCAN+rVV10 relaxations in our DFT code, with searches for lower electronic states, 25 runs (80 to 81 atoms): 137 to 382 s each on 16 vCPUs (AMD EPYC, Intel Xeon).", "a search for resting places and paths, by the learned potential PET-MAD-S 1.6 (81 atoms): 1,390 s on 8 vCPUs (AMD EPYC).", "r²SCAN+rVV10 climbing elastic band in our DFT code, with a search for lower electronic states at its top, 6 runs (81 atoms): 590 to 1,480 s each on 16 vCPUs (AMD EPYC).", "single points in our DFT code, with searches for lower electronic states, by r²SCAN+rVV10, rev-vdW-DF2, RPBE, 5 runs (1 to 81 atoms): 143 to 1,181 s each on 16 vCPUs (AMD EPYC).", "HSE06+rVV10 single point in our DFT code, started from r²SCAN+rVV10's, with searches for lower electronic states, 4 runs (1 to 81 atoms): 25 to 54 s each on one H200.", "single points in our DFT code, with searches for lower electronic states, by r²SCAN+rVV10 (80 atoms): 782 s on 16 vCPUs (Intel Xeon).", "HSE06+rVV10 single point in our DFT code, started from r²SCAN+rVV10's, with searches for lower electronic states (80 atoms): 42 s on one H100.", "r²SCAN+rVV10 relaxation of the solid metal in our DFT code (1 atoms): 8 s on 8 vCPUs (AMD EPYC)."]}